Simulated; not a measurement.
{"formula": "TaNbW2", "space_group": "F-43m", "property": "optical response and colour of a metal", "method": {"name": "r²SCAN", "program": "dft", "known_error": "In our tests on 21 metals, its reflectance near 633 nm missed the measured one by 4 percentage points in the median, but by 19 to 28 in copper, TiN and AuAl₂, and in an earlier test by 38 in VN."}, "notes": ["The spectrum is that of independent particles, without local fields or spin–orbit coupling. The free electrons' damping isn't calculated, but taken as 0.1 eV. The transitions between bands are smeared by 0.1 eV, and their lifetimes, which would smooth peaks and dips, are left out.", "A reflectance is a flat surface's at normal incidence, and the colour is that of its mirror reflection in daylight. They and ε are means over polarisations. The film is free-standing and has that mean ε, and the sunlight is AM1.5G. The sphere is far smaller than the wavelength, and a value for a range is a mean over photon energy.", "The lowest plasmon is taken as the first energy at which ε₁ rises through zero with an ε₂ under 2, or under 5 if that zero is sharp. The strongest peak of energy loss can lie far higher. Over 8 eV ε₁ often grazes zero, so the plasmon can be many eV wide, and another zero could have counted. Its energy hasn't been tested against measurement."], "values": {"unscreened_plasma_energy_of_free_electrons_eV": 7.87, "lowest_plasmon_eV": 14.88, "interband_onset_eV": null, "reflectance_percent": {"450 nm": 53, "550 nm": 55, "633 nm": 57, "650 nm": 58}, "permittivity_at_633_nm": {"ε1": -2.1, "ε2": 22}, "interband_ε2": {"0.5 eV": 45, "0.75 eV": 33, "1 eV": 15, "1.25 eV": 18, "1.5 eV": 22, "2 eV": 21, "3 eV": 19, "5 eV": 19}, "plasmonic_quality_−ε1/ε2_at_633_nm": 0.1, "colour_CIELAB": {"L*": 79, "a*": 0, "b*": 2, "C*": 2}, "sunlight_absorbed_by_an_opaque_piece_percent": 35, "daylight_through_a_10_nm_film_percent": 20, "absorption_of_a_small_sphere_in_water_um2_per_um3": {"400 to 700 nm": 12, "700 to 1350 nm": 4.9}, "mean_interband_ε2_from_800_to_2500_nm": 25}, "structure": {"cell": {"a": 6.447}, "sites": [["Ta", "4a", 0, 0, 0], ["Nb", "4c", 0.25, 0.25, 0.25], ["W", "4b", 0.5, 0.5, 0.5], ["W", "4d", 0.75, 0.75, 0.75]], "relaxed_in": "r²SCAN", "starting_structure": "a calculated one from the Open Quantum Materials Database"}, "ground_state": {"method": "r²SCAN", "program": "dft", "energy_above_hull_meV_per_atom": 27, "magnetic_order": "none"}, "notes_on_the_results": {"notes": ["The mean ε₁ first rises through zero at 2.11 eV, but with an ε₂ of 22 that is too damped to count as a plasmon. The lowest zero that is sharp, or has little loss, is the plasmon at 14.88 eV.", "Up to 8 eV, the mean ε₂ of the transitions between bands has local peaks of 23 at 1.7 eV and 23 at 5.4 eV. It is already over 1 at 0.3 eV, the lowest energy that is looked at, so no onset is given. A clear window, in which it stays under 1 just above the plasmon, is looked for only where the plasmon lies under 5 eV.", "Between 0.5 and 5 eV, a small sphere of it in water absorbs with its most prominent peak at 4.20 eV, where its cross-section for each volume is 31 μm² per μm³ and ε is 0.98 + 13i. The sphere's plasmon needs ε₁ near −3.5 and a small ε₂."]}, "run_times": {"this_property": ["r²SCAN single point with independent-particle optics (4 atoms, 1,024 k-points, 69 bands, k·p interpolation between the k-points): 27 s on 4 vCPUs (AMD EPYC)."]}}